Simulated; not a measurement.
{"formula": "La2Fe2O5S2", "space_group": "C2/m", "property": "magnetic ground state among collinear orders", "method": {"name": "r²SCAN", "program": "dft", "known_error": "On insulators without a U in our tests, it told rightly whether a magnet has a net moment or is an antiferromagnet in 124 of 135, missed measured ordered moments by 0.4 μB on average, and gave an order to 9 of 22 that really have none. Its competing phases and elements may have used any of our builds. Put on one zero, their energies agreed within 0.13 meV per atom in nine of ten, but about one magnetic run in fifty ended in another state."}, "notes": ["The moments are spins alone, and a site's is that within a sphere whose radius is about 0.4 of its atom's shortest bond."], "caution": "Some of these results are doubtful; see the notes after them.", "values": {"magnetic_order": "antiferromagnetic", "kind_of_order_is_decided_in_this_method": true, "net_moment_μB_per_formula_unit": 0.0, "site_moments_μB": {"Fe": [3.48, -3.48]}, "list_of_orders": [{"order": "spins opposed in all of the Fe–Fe pairs at 3.59 Å, all at 3.94 Å, none at 5.56 Å and none at 8.73 Å", "energy_meV_per_magnetic_atom": -370}, {"order": "the ground state's order (spins opposed in all of the Fe–Fe pairs at 3.59 Å, all at 3.94 Å, none at 5.56 Å and all at 8.73 Å)", "energy_meV_per_magnetic_atom": -370}, {"order": "spins opposed in all of the Fe–Fe pairs at 3.59 Å, half at 3.94 Å, all at 5.56 Å and none at 8.73 Å", "energy_meV_per_magnetic_atom": -309}, {"order": "spins opposed in all of the Fe–Fe pairs at 3.59 Å, half at 3.94 Å, all at 5.56 Å and all at 8.73 Å", "energy_meV_per_magnetic_atom": -309}, {"order": "parallel spins", "energy_meV_per_magnetic_atom": 0}]}, "structure": {"cell": {"a": 5.545, "b": 5.571, "c": 12.201, "beta": 94.72}, "sites": [["La", "4i", 0.4374, 0, 0.6955], ["Fe", "4i", 0.0287, 0, 0.1442], ["O", "2a", 0, 0, 0], ["O", "8j", 0.2129, 0.2523, 0.8013], ["S", "4i", 0.0797, 0, 0.4257]], "relaxed_in": "r²SCAN", "starting_structure": "a calculated one from the Alexandria database"}, "ground_state": {"method": "r²SCAN", "program": "dft", "energy_above_hull_meV_per_atom": 166}, "notes_on_the_results": {"notes": ["By their coarse meshes of k-points, the list's energies can be several meV off.", "Spins are opposed in all of the Fe–Fe pairs at 3.51 Å and in all at 3.93 Å. The spins form alternating (1 0 −2) layers, 2.1 Å apart. The pairs that O bridges at over 140° are Fe–O–Fe at 3.51 Å (180°) and 3.93 Å (143°), all opposed.", "This is the lowest state found from 15 collinear starts. The list's distances and energies, per Fe, are from rougher runs with fewer k-points, on the structure relaxed from parallel spins. With the two compared states relaxed and with the full k-points, this state lies 395 meV per Fe below parallel spins. The list leaves out further states, from −304 up.", "Without a U, the gap in r²SCAN of a compound with moments on an open d shell can be several times too narrow."]}}